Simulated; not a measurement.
{"subject": "a clean grain boundary", "material": "Ta (bcc)", "boundary": "Σ13 (510)[001] symmetric tilt boundary", "method": "Plane-wave PAW DFT in our DFT code, at 0 K, without vibrations or spin–orbit coupling. The cell is a periodic bicrystal of 38 atoms, with two equivalent boundaries about 12 Å apart. r²SCAN relaxed its atoms (to 0.01 eV/Å, from a shaken start in place of the program's test for saddles) and its third vector, with the other two held at r²SCAN's bulk lattice. The boundary's energy is the bicrystal's excess over the perfect crystal, on the same k-points in the plane. The work of separation is the energy to part one boundary into two faces in the same repeat, so it has no plastic work and no larger reconstruction. The faces are as the cut leaves them, and may keep part of the boundary. r²SCAN relaxed the faces on a coarser mesh, and their energy is on the bicrystal's. The values in PBEsol and RPBE are single points on r²SCAN's structures, scaled evenly to each method's own bulk volume. The bicrystal's mesh has 126 k-points, a Gaussian smearing of 0.15 eV is extrapolated to none, and the smooth cutoff's middle is 450 eV in r²SCAN, 450 eV in PBEsol and 450 eV in RPBE. The search for lower electronic states was on for these energies.", "search": "Potentials only proposed the structures. 2,066 trials, many with annealing, varied the grains' slide and the boundary's number of atoms, in repeats of up to 3 coincidence cells. Most ran on the learned potential NEP89, and the learned potential PET-MAD ranked the best. The first two searches, which were independent, ended on the same energy. r²SCAN relaxed 4 candidates, and this is the lowest that ended soundly, or the simplest within 0.003 J/m² plus 0.7% of it. The cut is the weakest that the potential found among 21 flat and wavy ones, with the two weakest compared in r²SCAN.", "lab_check": "This sort missed its lab check, of clean boundaries in metals. The median of three of our higher-energy boundaries stood for a polycrystal. The energies were measured hot, and ours are at 0 K. Works of separation are unchecked.", "our_tests": "These are of samples from all our crystals. Of 62 boundaries searched again, about three times as long and from other seeds, 4 fell by 3 to 5% in energy and no other by over 1%. In 30, grains 1.7 times as thick changed the energy by 1.3% on average (at most 6.5%), and the excess volume by 0.03 Å (10% of its mean). Relaxing 13 again, with no symmetry and the program's own tolerances and test for saddles, left 12 within 0.5%, while one grain of the other transformed. On six, VASP's r²SCAN was within 3% of our DFT code's in the work of separation, and in the energy within 4%, or 0.003 J/m² for a twin of 0.02.", "geometry": {"relation": "The upper grain is the lower one turned by 180° about the boundary's normal.", "disorientation_deg": 22.6, "lower_grain's_directions": {"x": "[001]", "y": "[1-50]"}, "r²SCAN_lattice_constants_A": [3.305, 3.305, 3.305], "in_series": ["symmetric tilt about [001], at 22.6° (the tilt angle, which is 0° on (100))"]}, "boundary_energy_J_m2": {"r²SCAN": 1.392, "PBEsol": 1.391, "RPBE": 1.279}, "work_of_separation_J_m2": {"r²SCAN": 4.15, "PBEsol": 4.34, "RPBE": 3.56}, "agreement": "The methods agree on the sign of the boundary's energy, and span 8% of r²SCAN's value. The methods agree on the sign of the work of separation, and span 19% of r²SCAN's value.", "r²SCAN_plain_faces": {"about": "r²SCAN relaxed the perfect crystal's slab, 14 Å thick or more and in its smallest repeat, at the flat cut on this plane that the potential found weakest. Where the grains' planes differ, it's the mean of their two slabs. The work to those faces is the work of that cleaving less the boundary's energy.", "work_of_cleaving_the_perfect_crystal_J_m2": 5.55, "work_of_separation_to_those_faces_J_m2": 4.16}, "r²SCAN_form": {"about": "A bond joins atoms within 3.99 Å. An atom is disturbed if its nearest shells, of twelve or more atoms, lie, as a root mean square, over a tenth of the shortest bond from their places in either grain. A hole's radius is the distance from its middle to the nearest nucleus. Counts are for one boundary.", "excess_volume_A3_per_A2": 0.18, "repeat_in_coincidence_cells": 1, "repeat's_area_A2": 27.8, "the_boundary's_plane_is": "no mirror or glide plane", "disturbed_atoms_per_nm2": 25.1, "net_bonds_missing_per_nm2": 10.8, "bonds_cut_in_separation_per_nm2": 46.7, "shortest_distances_A": {"bicrystal": {"Ta–Ta": 2.64}, "bulk": {"Ta–Ta": 2.86}}, "roomiest_hole's_radius_A": {"bicrystal": 2.36, "bulk": 1.85}}, "r²SCAN_sites": {"about": "The 12 most disturbed of the boundary's unlike sites, and then the bulk's.", "columns": ["element", "height_over_the_boundary_A", "in_each_repeat", "bonds", "shortest_bond_A", "mean_bond_A", "voronoi_volume_A3", "bader_charge_e"], "rows": [["Ta", -1.19, 1, 12, 2.64, 2.99, 17.8, -0.33], ["Ta", 0.26, 1, 15, 2.94, 3.22, 21.1, 0.17], ["Ta", 1.42, 1, 12, 2.64, 3.03, 19.2, -0.09], ["Ta", 0.23, 1, 13, 2.75, 2.99, 17.5, -0.05], ["Ta", -2.02, 1, 13, 2.75, 3.07, 19.2, 0.0], ["Ta", 2.58, 1, 13, 2.74, 3.03, 18.2, -0.03], ["Ta", -1.43, 1, 14, 2.82, 3.06, 18.4, 0.05], ["Ta", 1.9, 1, 14, 2.75, 3.08, 18.3, 0.0], ["Ta", -2.92, 1, 14, 2.77, 3.04, 17.7, 0.03], ["Ta", -3.38, 1, 14, 2.79, 3.07, 18.0, 0.03], ["Ta", -4.08, 1, 14, 2.84, 3.05, 18.2, 0.09], ["Ta", 3.24, 1, 14, 2.84, 3.06, 18.3, 0.04], ["Ta", "bulk", null, 14, 2.86, 3.05, 18.0, 0.0]]}, "r²SCAN_other_forms": [{"repeat_in_coincidence_cells": 1, "boundary_energy_J_m2": 1.489, "excess_volume_A3_per_A2": 0.23}], "r²SCAN_structure": {"about": "The relaxed bicrystal, in Cartesian Å. One boundary lies at z = 12.50, and the other at about 0.", "cell": [[3.305, 0.0, 0.0], [1.652, 8.426, 0.0], [0.0, 0.0, 24.99]], "atoms": ["Ta 0.83 3.02 0.23", "Ta 2.48 8.12 0.26", "Ta 2.48 5.17 1.42", "Ta 2.48 1.58 1.90", "Ta 4.13 7.03 2.58", "Ta 0.83 3.66 3.24", "Ta 0.83 0.44 3.88", "Ta 2.48 5.63 4.50", "Ta 2.48 2.38 5.17", "Ta 4.13 7.58 5.82", "Ta 4.13 4.33 6.45", "Ta 0.83 1.08 7.13", "Ta 2.48 6.32 7.74", "Ta 2.48 3.00 8.41", "Ta 4.13 8.25 9.11", "Ta 4.13 5.06 9.58", "Ta 0.83 1.62 10.47", "Ta 2.48 6.98 11.07", "Ta 2.48 3.65 11.31", "Ta 4.13 5.40 12.73", "Ta 2.48 0.31 12.75", "Ta 2.48 3.26 13.92", "Ta 2.48 6.85 14.39", "Ta 0.83 1.40 15.08", "Ta 4.13 4.77 15.74", "Ta 4.13 7.98 16.37", "Ta 2.48 2.80 16.99", "Ta 2.48 6.05 17.66", "Ta 0.83 0.85 18.31", "Ta 0.83 4.10 18.94", "Ta 4.13 7.34 19.63", "Ta 2.48 2.11 20.23", "Ta 2.48 5.42 20.91", "Ta 0.83 0.17 21.61", "Ta 0.83 3.36 22.07", "Ta 4.13 6.80 22.97", "Ta 2.48 1.44 23.56", "Ta 2.48 4.78 23.80"]}, "run_times": ["search for the boundary's low forms, on the learned potential NEP89 (in LAMMPS) and the learned potential PET-MAD, 2 runs: 271 to 327 s each on 16 vCPUs (AMD EPYC).", "r²SCAN relaxation of the bulk, in our DFT code (1 atoms): 16 s on 16 vCPUs (AMD EPYC).", "r²SCAN relaxation of one form of the boundary, with single points of it and of the perfect crystal, in our DFT code, 4 runs (38 to 40 atoms): 301 to 580 s each on 16 vCPUs (AMD EPYC 9755, Intel Xeon, Intel Xeon 6975P-C).", "r²SCAN single points of the bicrystal and the perfect crystal, in our DFT code, 2 runs (38 to 40 atoms): 863 to 1,893 s each on 16 vCPUs (Intel Xeon).", "search for the weakest cut, on the learned potential PET-MAD (38 atoms): 43 s on 16 vCPUs (AMD EPYC).", "r²SCAN relaxation and single point of the cleaved cell, in our DFT code, 2 runs (38 atoms): 687 to 1,315 s each on 16 vCPUs (AMD EPYC).", "PBEsol relaxation of the bulk, in our DFT code (1 atoms): 15 s on 16 vCPUs (AMD EPYC).", "PBEsol single points of the bicrystal and the perfect crystal, in our DFT code (38 atoms): 635 s on 16 vCPUs (Intel Xeon).", "PBEsol single point of the cleaved cell, in our DFT code (38 atoms): 578 s on 16 vCPUs (Intel Xeon).", "RPBE relaxation of the bulk, in our DFT code (1 atoms): 19 s on 16 vCPUs (AMD EPYC).", "RPBE single points of the bicrystal and the perfect crystal, in our DFT code (38 atoms): 392 s on 16 vCPUs (Intel Xeon).", "RPBE single point of the cleaved cell, in our DFT code (38 atoms): 586 s on 16 vCPUs (Intel Xeon).", "search for the perfect crystal's weakest flat cut, on the learned potential PET-MAD (22 atoms): 22 s on 8 vCPUs (AMD EPYC).", "r²SCAN relaxation and single point of the cleaved cell, in our DFT code (22 atoms): 920 s on 8 vCPUs (Intel Xeon)."]}